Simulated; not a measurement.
{"formula": "Rb3Na2TlBi2", "space_group": "P3m1", "property": "refractive index and optical absorption", "method": {"name": "r²SCAN with spin–orbit coupling, by independent particles, with the shift that would give HSE06's gap without the coupling, and without excitons, local fields or phonons", "program": "dft", "known_error": "In our tests it missed 15 measured gaps of compounds of Tl, Pb or Bi by 0.4 eV on average, mostly too low, and eight refractive indices were 4% too high."}, "notes": ["Each transition is smeared by 0.1 eV, which limits how well an onset is placed.", "The remaining notes are on the crystal's structure and ground state.", "The ground state's two gaps alone don't show whether spin–orbit coupling has inverted the bands.", "Without spin–orbit coupling, the gap in r²SCAN+rVV10 of a compound of Pb, Bi or Po can be far wider than the real one, as it is in PbTe and Bi₂Te₃.", "With spin–orbit coupling a gap in r²SCAN+rVV10 is usually too narrow, unless the bands are inverted, so it needn't be nearer the real one than the gap without."], "caution": "Some of these results are doubtful; see the notes after them.", "values": {"refractive_index_at_long_wavelengths": 3.84, "electronic_permittivity": 14.7, "refractive_index_at_589_nm": 2.58, "refractive_index_at_589_nm_by_polarisation": {"across c": 2.55, "along c": 2.63}, "birefringence_at_long_wavelengths": 0.087, "birefringence_at_589_nm": 0.081, "abbe_number": null, "onset_of_direct_absorption_at_1_per_μm_eV": 0.57, "onset_above_band_gap_eV": 0.16, "onset_of_direct_absorption_at_10_per_μm_eV": 0.81, "direct_absorption_at_589_nm_per_μm": 37, "efficiency_of_an_ideal_solar_cell_0.5_μm_thick_by_direct_absorption_percent": 9.7}, "structure": {"cell": {"a": 5.643, "c": 11.551}, "sites": [["Rb", "1a", 0, 0, 0], ["Rb", "1a", 0, 0, 0.3346], ["Rb", "1b", "1/3", "2/3", 0.5161], ["Na", "1c", "2/3", "1/3", 0.1638], ["Na", "1c", "2/3", "1/3", 0.7201], ["Tl", "1b", "1/3", "2/3", 0.8326], ["Bi", "1a", 0, 0, 0.6819], ["Bi", "1b", "1/3", "2/3", 0.1699]], "relaxed_in": "r²SCAN+rVV10", "starting_structure": "a calculated one from the Open Quantum Materials Database"}, "ground_state": {"method": "r²SCAN+rVV10", "program": "dft", "energy_above_hull_meV_per_atom": 45, "magnetic_order": "none"}, "notes_on_the_results": {"notes": ["Every transition is moved up by 0.11 eV, which without the coupling would make the least direct gap 1.06 eV, as in HSE06. The coupling narrows r²SCAN's least direct gap by 0.49 eV, to 0.46 eV, which the shift makes 0.57 eV. It narrows r²SCAN's band gap by 0.33 eV, and the same change turns the 0.75 eV in HSE06 into 0.41 eV.", "Up to 8 eV, the mean ε₂, smoothed by 0.1 eV, has peaks of 13 at 1.0 eV, 13 at 1.6 eV and 2.0 at 7.0 eV.", "Light of 589 nm lies above the direct gap, so the index there is the real part of a complex one, which we haven't tested and which can change fast with the wavelength. The mean index doesn't rise from 656 nm to 486, where it is 2.48 and 2.31, so it has no Abbe number.", "Sunlight (AM1.5G) offers 66.9 mA/cm² above the band gap of 0.41 eV, of which a film 500 nm thick on a mirror, with no reflection at its front, absorbs 63.5 by direct transitions. With only the radiative loss of a perfect absorber with that gap, a film's efficiency would be 9.7%.", "Without the coupling, by the same functional and shift, absorption would reach 1 per μm at 1.06 eV, which is 0.31 eV above its band gap of 0.75 eV; at 589 nm the absorption would be 45 per μm and the index 3.32; a film's efficiency would be 19.1%.", "The coupling could be strong enough here to have inverted the bands, which this crystal's symmetry wouldn't show. If it has, this isn't an ordinary insulator's spectrum."]}, "run_times": {"this_property": ["r²SCAN single point, 2 runs (8 atoms): 8 s (36 k-points) and 20 s (196 k-points) on 4 vCPUs (Intel Xeon).", "r²SCAN single point with band energies, 3 runs (8 atoms, 72 k-points): from 16 s (bands at 12 k-points) to 30 s (bands at 69 k-points) on 4 vCPUs (Intel Xeon), summing to 66 s.", "HSE06 single point with band energies (8 atoms, 75 k-points, bands at 8 k-points): 68 s on 16 vCPUs (Intel Xeon).", "r²SCAN+SOC single point with band energies (8 atoms, 75 k-points, with a search for the band edges over many further k-points): 14 s on 16 vCPUs (Intel Xeon).", "r²SCAN+SOC ground state and band symmetries (8 atoms, 144 k-points): 80 s on 16 vCPUs (Intel Xeon).", "r²SCAN+SOC single point with independent-particle optics (8 atoms, 196 k-points, 5,292-point k-mesh for the optics, 196 bands): 16 min on 16 vCPUs (Intel Xeon).", "r²SCAN single point with independent-particle optics (8 atoms, 196 k-points, 5,292-point k-mesh for the optics, 98 bands): 82 s on 16 vCPUs (Intel Xeon).", "r²SCAN single point with independent-particle optics (8 atoms, 144 k-points, 98 bands, k·p interpolation between the k-points): 40 s on 4 vCPUs (Intel Xeon).", "Together these used 5.4 vCPU-hours."]}}